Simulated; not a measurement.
{"formula": "Al2SbP", "space_group": "P-4m2", "property": "Raman spectrum", "method": {"name": "harmonic modes at Γ, from force constants by displacements in r²SCAN+rVV10, and Born charges and Raman tensors by perturbation theory in r²SCAN, with Placzek's formula for a powder's areas at 532 nm and 300 K, off resonance", "program": "The DFT code, with our own scripts for the modes, their symmetries and their areas", "known_error": "In our tests on 40 insulators, half of 110 measured Raman lines were met within 1.4%, and nine in ten within 7%; the line of largest area was the one that is measured strongest in 8 of 10 crystals (whose spectra we took from memory), and no efficiency was set against a measured one."}, "notes": ["Strongest means of largest area. Widths aren't calculated, and a narrow line may stand taller.", "Only a few kinds of bond are examined in naming a mode's motion, so it may also stretch others.", "Stability away from Γ wasn't calculated.", "The values leave out spin–orbit coupling.", "The remaining notes are on the crystal's structure and ground state.", "Without spin–orbit coupling, a narrow gap in r²SCAN+rVV10 of a compound of Sb, Te, Hg or Tl can be too wide as well as too narrow.", "With spin–orbit coupling a gap in r²SCAN+rVV10 is usually too narrow, so it needn't be nearer the real one than the gap without."], "caution": "Some of these results are doubtful; see the notes after them.", "values": {"lines_allowed_by_symmetry": 6, "strongest_line_cm-1": 375, "strongest_line_percent_of_area": 74, "strongest_line_efficiency_1e-9_per_cm_per_sr": 2300, "total_efficiency_1e-9_per_cm_per_sr": 3100, "lines": [{"frequency_cm-1": 104, "symmetry": "E", "area_percent_of_strongest": "<1", "kinetic_energy_and_motion": "Al 42%, P 34%, Sb 25%"}, {"frequency_cm-1": 241, "symmetry": "B2", "area_percent_of_strongest": 4, "kinetic_energy_and_motion": "P 43%, Sb 38%, Al 19%"}, {"frequency_cm-1": 325, "symmetry": "E", "area_percent_of_strongest": 6, "kinetic_energy_and_motion": "Al 81%, Sb 16%"}, {"frequency_cm-1": 375, "symmetry": "A1", "area_percent_of_strongest": 100, "kinetic_energy_and_motion": "Al 100%"}, {"frequency_cm-1": 383, "symmetry": "B2", "area_percent_of_strongest": 7, "kinetic_energy_and_motion": "Al 55%, P 42%; stretches Al–P"}, {"frequency_cm-1": 389, "symmetry": "E", "area_percent_of_strongest": 17, "kinetic_energy_and_motion": "Al 51%, P 48%; stretches Al–P"}], "optical_modes_by_where_symmetry_allows_them": {"Raman": "A1", "Raman and infrared": "2B2 + 3E"}, "mean_electronic_permittivity": 8.91}, "structure": {"cell": {"a": 4.101, "c": 5.823}, "sites": [["Al", "2g", 0, 0.5, 0.2778], ["Sb", "1a", 0, 0, 0], ["P", "1c", 0.5, 0.5, 0.5]], "relaxed_in": "r²SCAN+rVV10", "starting_structure": "a calculated one from the Alexandria database"}, "ground_state": {"method": "r²SCAN+rVV10", "program": "dft", "energy_above_hull_meV_per_atom": 75, "magnetic_order": "none"}, "notes_on_the_results": {"notes": ["In the vibration at 375 cm⁻¹, with the largest move of an atom taken as 0.1 Å, the first-order changes of length include +0.05 Å for Al–P (2.42 Å long) and −0.06 Å for Al–Sb (2.61 Å long).", "With a least direct gap of only 0.93 eV in r²SCAN+rVV10, the Raman strengths are rough, and in our test a gap of 1.2 eV gave ZnO the wrong strongest line. They grow fast as a gap narrows, so any error in the gap shows in them, and a laser of 2.33 eV that is near the real gap, or above it, gives other strengths, by resonance.", "Polar modes are given at their transverse frequencies, with only the Raman area that is scattered within about 15 cm⁻¹ of those. Their longitudinal and oblique waves scatter at other frequencies, up to 426 cm⁻¹, and are left out of the lines, the total and the shares."]}, "run_times": {"this_property": ["r²SCAN+rVV10 finite-difference Γ-point phonons with their ground state (4 atoms, 216 k-points): 17 s on 16 vCPUs (AMD EPYC).", "r²SCAN DFPT permittivity and Born charges with their ground state (4 atoms, 216 k-points, 1,000-point k-mesh for the density and further k-points of its own for the field's response): 81 s on 4 vCPUs (AMD EPYC).", "r²SCAN DFPT Raman tensors and χ⁽²⁾ with their ground state (4 atoms, 144 k-points, 1,521-point k-mesh for the density and further k-points of its own for the field's response): 1.9 min on 16 vCPUs (AMD EPYC).", "Together these used 41 vCPU-minutes."]}}